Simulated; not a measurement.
{"formula": "HgCd2S3", "space_group": "Cmc2_1", "property": "point defect", "of": {"defect": "Li on Hg's site"}, "method": {"name": "r²SCAN+rVV10 supercell at one k-point, searched from several starting structures in PBEsol, corrected for its size, and set against HSE06's band edges", "program": "VASP 6.6.1, with our DFT code for the band edges and the permittivity, and pydefect 0.10.1 for the correction", "known_error": "Twenty-four acceptors' levels were 0.26 eV from measured ones on average, and mostly too deep; formation energies were 0.5 eV off for Schottky and Frenkel pairs, nearly all in halides, and a like calculation of neutral oxygen vacancies was 0.8 eV off."}, "notes": ["Charges from +1 to −1 were calculated, in a supercell of 48 atoms whose images lie 9.9 Å apart. There, at one mean-value k-point, away from Γ, VASP relaxed ten defect structures with PBEsol, and then, with r²SCAN+rVV10, the best at each charge that the defect held. A relaxation stops, often at its first step in the second functional, once it is predicted to gain under 4 meV more in the first or 8 meV in the second, and that gain is counted. One that runs out of steps may have up to 50 meV left. The size correction (after Kumagai and Oba) uses a static permittivity of 11.0 to 12.2 by axis.", "The remaining notes are on the crystal's structure and ground state.", "Without spin–orbit coupling, a narrow gap in r²SCAN+rVV10 of a compound of Sb, Te, Hg or Tl can be too wide as well as too narrow."], "caution": "Some of these results are doubtful; see the notes after them.", "values": {"host_band_gap_eV": 1.61, "stable_charges": [1, -1], "further_charges_may_be_stable": true, "transition_levels": [{"charges": "+1/-1", "above_valence_band_eV": 0.07, "below_conduction_band_eV": 1.54}], "formation_energy_with_fermi_level_at_valence_band_top_eV": {"+1": 0.99, "-1": 1.14}, "formation_energy_with_fermi_level_in_mid_gap_eV": 0.33, "growth_for_these_energies": {"favours_the_defect": "most", "chemical_potentials_from_elements_at_0_K_eV": {"Li": -2.27, "Hg": -0.48}, "in_equilibrium_with": ["the phases into which the crystal would decompose, in its place", "elemental S", "solid HgS from the Materials Project", "solid Li₂S from the Materials Project"]}}, "structure": {"cell": {"a": 12.447, "b": 7.189, "c": 6.767}, "sites": [["Hg", "4a", 0, 0.1678, 0], ["Cd", "8b", 0.1669, 0.3331, 0.4997], ["S", "4a", 0, 0.1683, 0.6216], ["S", "8b", 0.1679, 0.3351, 0.125]], "relaxed_in": "r²SCAN+rVV10", "starting_structure": "a calculated one from the Alexandria database"}, "ground_state": {"method": "r²SCAN+rVV10", "program": "our DFT code", "energy_above_hull_meV_per_atom": 17, "magnetic_order": "none"}, "notes_on_the_results": {"notes": ["Aligned by the mean electrostatic potential, HSE06's valence-band top lies 0.36 eV below r²SCAN+rVV10's, and its conduction-band bottom 0.28 eV above r²SCAN+rVV10's, whose gap is 0.98 eV with the supercell's settings. These values leave out spin–orbit coupling, which narrows the ground state's gap by 0.02 eV. Unless it is said below, a deep level stays put while those edges move, so its depth changes by that edge's shift.", "The level (+1/−1) takes more than one electron at once, but there the charge 0 lies 0.00 eV higher by a hydrogen-like estimate, so near that a negative U isn't shown.", "At a charge of −1, it has 4 S at 2.44 Å, where Hg had 4 S at 2.56 Å. At a charge of +1, it has 4 S at 2.28 to 2.40 Å, where Hg had 4 S at 2.56 Å, and lies 0.5 Å off the site, and 2 S atoms have moved 1.0 to 1.1 Å off their sites, and two S have formed a bond of 2.11 Å.", "These energies put the crystal 17 meV per atom above its competing phases of other formulas, which is within the functional's error, so it is taken as level with them, which narrows the chemical potentials' range or fixes them.", "With the Fermi level less than 0.48 eV below the conduction-band bottom its energy is below zero, so it would form until it had pushed the Fermi level back.", "The level (+1/−1) lies inside r²SCAN's own valence band, and would leave the gap if it moved with that edge to HSE06's. The level (+1/−1) lies so near the valence-band top that the charge +1 may not be stable. This Li has no valence electron left to give once the defect's charge is −1, so at +1 the further holes are on the host's atoms. Only the nearest neighbours are listed, so longer bonds may be left out."]}, "run_times": {"this_property": ["Our DFT code, r²SCAN single point, 2 runs (12 atoms): 9 s (36 k-points) and 24 s (128 k-points) on 4 vCPUs (AMD EPYC).", "Our DFT code, r²SCAN single point with band energies, 2 runs (12 atoms, 36 k-points): 11 s (bands at 4 k-points) and 29 s (bands at 55 k-points) on 4 vCPUs (AMD EPYC).", "Our DFT code, HSE06 single point (12 atoms, 64 k-points): 2.5 min on 16 vCPUs (Intel Xeon).", "Our DFT code, r²SCAN single point with band energies (12 atoms, 64 k-points, bands at 4 k-points): 25 s on 4 vCPUs (Intel Xeon).", "Our DFT code, r²SCAN DFPT Γ-point phonons, permittivity and Born charges with their ground state (12 atoms, 96 k-points, 336-point k-mesh for the density and further k-points of its own for the field's response): 4.8 min on 16 vCPUs (Intel Xeon).", "pydefect, finite-size charge corrections, 9 runs: 2 s each on 4 vCPUs (Intel Xeon), summing to 18 s.", "Its runs, timed or not, include those on the perfect crystal, and any on an element, but not those behind its hull of competing phases."]}}